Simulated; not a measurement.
{"subject": "BAs with Mg on 1.56% of the B sites (5.7×10²⁰ cm⁻³)", "series": ["Dopants on 1.56% of the B sites of BAs (5.7×10²⁰ cm⁻³)", "Mg on B in BAs"], "host": {"name": "BAs", "space_group": "F-43m", "conventional_vectors_ang": {"a": [4.784, 0.0, 0.0], "b": [0.0, 4.784, 0.0], "c": [0.0, 0.0, 4.784]}, "about": "Its lattice was relaxed beforehand in our DFT code, with r²SCAN.", "conduction_edge_at": "0.80 of the way from Γ to X", "valence_edge_at": "Γ"}, "cell": {"about": "One neutral dopant in a periodic cell with the undoped lattice, so the dopants form an ordered array, all of them substitutional, with no pairs, clusters or compensating defects. It doesn't show whether so much can be dissolved, or how much of it would be active in a real sample. In particular, one neutral dopant can't form a negative DX centre by taking another's electron.", "formula": "B63As64Mg", "nearest_dopants_apart_ang": 13.5, "vectors_ang": [[0.0, 9.569, 9.569], [9.569, 0.0, 9.569], [9.569, 9.569, 0.0]]}, "structure": {"method": "r²SCAN in VASP 6.6.1 (our patched build), on a k-mesh of 3×3×3, through Γ, with our own optimiser. PBEsol first relaxed 6 starts with no symmetry in a cell of 64 atoms: the dopant on its site, with its neighbours moved out or in, with a bond broken in either of two ways, and shaken. r²SCAN then relaxed the lowest few there, each with the symmetry that it nearly had, and the best once more with no symmetry and a bond stretched. The lowest, and up to three others that might be lower at this concentration, were then relaxed in this cell. A form with less symmetry is taken only if it's lower by about 0.03 eV. In r²SCAN, a dopant whose valence differs from the replaced atom's began with a moment, and unless one is given lost it, or was lower without it. A hybrid's own relaxation, which wasn't run, might trap a carrier that this leaves free.", "site": "B site, beside 4 As", "point_group": "-43m", "keeps_the_site's_symmetry": true, "dopant's_move_ang": 0.0, "bonds_ang": ["As 2.343", "As 2.343", "As 2.343", "As 2.343"], "the_replaced_atom's_bonds_ang": ["As 2.072", "As 2.072", "As 2.072", "As 2.072"], "atoms_near_the_dopant_ang": ["Mg 0.000 0.000 0.000", "As 1.353 -1.353 -1.353", "As -1.353 -1.353 1.353", "As 1.353 1.353 1.353", "As -1.353 1.353 -1.353", "B 2.435 2.435 0.011", "B -2.435 -2.435 0.011", "B 2.435 0.011 2.435", "B -0.011 -2.435 2.435", "B -2.435 0.011 -2.435", "B -0.011 2.435 -2.435", "B 0.011 2.435 2.435", "B -2.435 -0.011 2.435", "B -2.435 2.435 -0.011", "B 0.011 -2.435 -2.435", "B 2.435 -0.011 -2.435", "B 2.435 -2.435 -0.011", "As -1.194 1.194 3.589", "As -3.589 1.194 1.194", "As -1.194 3.589 1.194", "As -1.194 -3.589 -1.194", "As 3.589 1.194 -1.194", "As 1.194 -3.589 1.194", "As 3.589 -1.194 1.194", "As -1.194 -1.194 -3.589", "As 1.194 1.194 -3.589", "As 1.194 -1.194 3.589", "As -3.589 -1.194 -1.194", "As 1.194 3.589 -1.194"]}, "lattice_strain": {"method": "r²SCAN in VASP 6.6.1 (our patched build): the doped cell's stress, less the undoped cell's and corrected for the plane waves' cutoff and the forces left on its atoms, over the host's stiffness. This is the strain that would free the cell, to first order, averaged over the dopant's orientations. It includes the free carriers' own effect. The bands below are at the undoped lattice, and the gap's further change is the undoped host's under this strain, in r²SCAN.", "known_error": "Against measured lattices, for 17 dopants in Si, Ge, diamond, GaAs, GaSb and two oxides, the median error in the strain over the dopants' density was 0.25 Å³, or 9%, with every sign right, which passed our check. In those oxides, Nb's in SrTiO₃ was 1% too large, and Sn's in In₂O₃ 37% too small. It has no layered host.", "mean_linear_strain_percent": 0.38, "linear_strain_over_the_dopants'_density_ang3": 6.66, "gap's_further_change_eV": 0.012}, "bands": {"method": "Each method is a self-consistent run in VASP 6.6.1 (our patched build) on the structure above, with a Gaussian smearing of 0.08 eV and no spin–orbit coupling. Our own script unfolds its orbitals by projecting them on the host's Bloch states. A doped cell's band edge is where most of the weight of the host's edge state has gone, so the dopant's own states may lie in the gap beyond it. Where the dopant splits degenerate states, an edge or valley is the mean of those that fold onto one k-point of the cell. Changes are from the same cell with no dopant, and an edge's own shift is against the mean potential at the cores of the host's atoms beyond the dopant's neighbours. A share on an atom is that of the weight within all the atoms' spheres. Carriers count as free where over half of their orbital (or 35%, if that gives a whole number of them) lies on the host's few states nearest the edge, or nearly all on its nearest dozen, and the edge itself holds some. Two filled orbitals that share one such state evenly count as one. The plane waves reach 330 eV, with the PAW files As_GW, B_GW and Mg_GW. The undoped host's Fermi surface for that many carriers comes from fine k-meshes of its primitive cell, in the same method, at 0 K, and gives the rigid bands' values. The unfolded band's shift and slope at 4 pairs of k-points then give the values with the dopant, and those with the same carriers in a uniform background in its place. Those points lie away from the array's Bragg planes, on HSE06's surface for the nearest of 0.5, 1, 2 or 3 carriers in the cell. An ordered array also slows an orbital just by mixing in the host's states that it folds nearby, as a random alloy wouldn't. So the slope is divided by that which the same mixture of up to 14 of the nearest would have in the rigid bands. The Fermi level and the edges keep the array's repulsion between those states, except among nearly level ones, whose mean is taken. The optical mass is ne²/ε₀ωp², with ωp unscreened, so a measured plasma edge lies lower by about √ε∞. It has no enhancement by phonons. None of these functionals has the carriers' dynamical screening, which narrows a real doped crystal's gap, and only the hybrid has part of their exchange.", "known_error": "The masses missed our check against measured plasma energies: for 10 pairs of host and dopant, HSE06's median error was 32%, and the meta-GGAs' 19 to 34%. In HSE06, Mo in In₂O₃ got no mass, and counts as a miss. P in Ge was within 1%, Sn in In₂O₃ about 10% too light, C in GaAs 45% too heavy, and Nb in SrTiO₃ 65% too light. Two labs' masses for Al in ZnO themselves differ by a factor of 1.8. The rise of the absorption edge, or of the Fermi level over the valence edge, missed our check: for 10 donors in oxides and GaN, HSE06's was always above the measured one, by a median of 0.24 eV, or 82%, and the meta-GGAs' by 0.23 to 0.29 eV. It had the right order in 39 of the 41 pairs of one lab's samples that differ by over 0.05 eV. The gap's narrowing by carriers missed our check: for Si in β-Ga₂O₃ and Zn in GaAs, HSE06 gave only about 12% of that inferred from measurements, and the meta-GGAs about 5%. In our tests on F in ZnO and Al in Si, a cutoff of 620 eV with finer grids moved the meta-GGAs' change of gap, Fermi level and mass by at most 1%. For Al in 54 atoms of Si, a finer k-mesh moved HSE06's by 3%, 1% and under 1%. The array's shape matters. For 147 dopants in two shapes of cell, scaled to one concentration, r²SCAN's change of gap differed by a median of 0.012 eV (28% of it), and for one in ten by over 0.04 eV, or more than its own size. Between two shapes of cell, for 120 donors and acceptors in r²SCAN, the dopant's effect on the Fermi level differed by a median of 0.006 eV (2% of its depth), and for one in ten by over 0.04 eV (9%). Its effect on the mass differed by under 4% of the mass for nine in ten.", "HSE06, a screened hybrid": {"k_mesh": "2×2×2, through Γ", "spin": "It was run without spin.", "outcome": "Each dopant gives 1 free hole to the host's valence band, or 5.7×10²⁰ cm⁻³.", "undoped_gap_eV": 1.821, "gap_change_eV": -0.183, "conduction_edge": {"shift_eV": 0.033, "weight_kept_percent": 97, "on_the_dopant_percent": 0.3}, "valence_edge": {"shift_eV": 0.217, "weight_kept_percent": 76, "on_the_dopant_percent": 1.8, "split_between": [{"shift_eV": -0.518, "weight_percent": 22}, {"shift_eV": 0.217, "weight_percent": 76}]}, "free_holes": {"with_the_dopant": {"fermi_level_below_the_valence_edge_eV": 0.2, "fermi_level_below_the_conduction_edge_eV": 1.838, "optical_mass_in_electron_masses": 0.413, "unscreened_plasma_energy_eV": 1.38}, "undoped_in_a_uniform_background": {"gap_change_eV": -0.012, "fermi_level_below_the_valence_edge_eV": 0.253, "optical_mass_in_electron_masses": 0.325, "unscreened_plasma_energy_eV": 1.55}, "undoped_with_rigid_bands": {"fermi_level_below_the_valence_edge_eV": 0.248, "optical_mass_in_electron_masses": 0.328, "unscreened_plasma_energy_eV": 1.55, "states_at_the_fermi_level_per_eV_cm3": 3.6e+21}}, "band_at_the_fermi_surface": {"slope_over_the_undoped_band's": 0.79, "at_each_pair_of_k_points": [0.85, 0.78, 0.78, 0.78], "with_only_the_seven_nearest_put_down_to_the_array": 0.82, "with_the_array's_own_slowing": 0.68, "weight_kept_percent": 61, "on_the_dopant_percent": 2.5, "mostly_in_its_shell": "p", "on_the_replaced_atom_when_undoped_percent": 0.7}, "notes": ["The mass with the dopant is rough, and may change much with the cell, since the band keeps only 61% of its weight at the sampled k-points."]}, "r²SCAN, a meta-GGA": {"k_mesh": "6×6×6, through Γ", "spin": "It was run without spin.", "outcome": "Each dopant gives 1 free hole to the host's valence band, or 5.7×10²⁰ cm⁻³.", "undoped_gap_eV": 1.364, "gap_change_eV": -0.143, "conduction_edge": {"shift_eV": 0.035, "weight_kept_percent": 97, "on_the_dopant_percent": 0.3}, "valence_edge": {"shift_eV": 0.177, "weight_kept_percent": 78, "on_the_dopant_percent": 1.6, "split_between": [{"shift_eV": -0.534, "weight_percent": 19}, {"shift_eV": 0.177, "weight_percent": 78}]}, "free_holes": {"with_the_dopant": {"fermi_level_below_the_valence_edge_eV": 0.202, "fermi_level_below_the_conduction_edge_eV": 1.424, "optical_mass_in_electron_masses": 0.402, "unscreened_plasma_energy_eV": 1.4}, "undoped_in_a_uniform_background": {"gap_change_eV": 0.009, "fermi_level_below_the_valence_edge_eV": 0.252, "optical_mass_in_electron_masses": 0.321, "unscreened_plasma_energy_eV": 1.57}, "undoped_with_rigid_bands": {"fermi_level_below_the_valence_edge_eV": 0.252, "optical_mass_in_electron_masses": 0.321, "unscreened_plasma_energy_eV": 1.57, "states_at_the_fermi_level_per_eV_cm3": 3.5e+21}, "rigid_bands'_change_with_spin_orbit_coupling": {"fermi_level's_depth_eV": 0.062, "optical_mass_percent": 15}}, "band_at_the_fermi_surface": {"slope_over_the_undoped_band's": 0.8, "at_each_pair_of_k_points": [0.84, 0.79, 0.79, 0.79], "with_only_the_seven_nearest_put_down_to_the_array": 0.82, "with_the_array's_own_slowing": 0.69, "weight_kept_percent": 63, "on_the_dopant_percent": 2.3, "mostly_in_its_shell": "p", "on_the_replaced_atom_when_undoped_percent": 0.7}, "notes": ["The mass with the dopant is rough, and may change much with the cell, since the band keeps only 63% of its weight at the sampled k-points."]}, "TASK, a meta-GGA made for band gaps": {"k_mesh": "6×6×6, through Γ", "spin": "It was run without spin.", "outcome": "Each dopant gives 1 free hole to the host's valence band, or 5.7×10²⁰ cm⁻³.", "undoped_gap_eV": 1.574, "gap_change_eV": -0.129, "conduction_edge": {"shift_eV": 0.04, "weight_kept_percent": 97, "on_the_dopant_percent": 0.2}, "valence_edge": {"shift_eV": 0.17, "weight_kept_percent": 82, "on_the_dopant_percent": 1.3, "split_between": [{"shift_eV": -0.642, "weight_percent": 16}, {"shift_eV": 0.17, "weight_percent": 82}]}, "free_holes": {"with_the_dopant": {"fermi_level_below_the_valence_edge_eV": 0.235, "fermi_level_below_the_conduction_edge_eV": 1.68, "optical_mass_in_electron_masses": 0.348, "unscreened_plasma_energy_eV": 1.5}, "undoped_in_a_uniform_background": {"gap_change_eV": 0.01, "fermi_level_below_the_valence_edge_eV": 0.285, "optical_mass_in_electron_masses": 0.286, "unscreened_plasma_energy_eV": 1.66}, "undoped_with_rigid_bands": {"fermi_level_below_the_valence_edge_eV": 0.285, "optical_mass_in_electron_masses": 0.286, "unscreened_plasma_energy_eV": 1.66, "states_at_the_fermi_level_per_eV_cm3": 3.1e+21}}, "band_at_the_fermi_surface": {"slope_over_the_undoped_band's": 0.82, "at_each_pair_of_k_points": [0.86, 0.81, 0.82, 0.82], "with_only_the_seven_nearest_put_down_to_the_array": 0.83, "with_the_array's_own_slowing": 0.73, "weight_kept_percent": 69, "on_the_dopant_percent": 1.9, "mostly_in_its_shell": "p", "on_the_replaced_atom_when_undoped_percent": 0.7}, "notes": ["The mass with the dopant is rough, and may change much with the cell, since the band keeps only 69% of its weight at the sampled k-points."]}, "LAK, a meta-GGA made for gaps and bonding": {"k_mesh": "6×6×6, through Γ", "spin": "It was run without spin.", "outcome": "Each dopant gives 1 free hole to the host's valence band, or 5.7×10²⁰ cm⁻³.", "undoped_gap_eV": 1.714, "gap_change_eV": -0.164, "conduction_edge": {"shift_eV": 0.035, "weight_kept_percent": 97, "on_the_dopant_percent": 0.3}, "valence_edge": {"shift_eV": 0.199, "weight_kept_percent": 76, "on_the_dopant_percent": 1.9, "split_between": [{"shift_eV": -0.507, "weight_percent": 22}, {"shift_eV": 0.199, "weight_percent": 76}]}, "free_holes": {"with_the_dopant": {"fermi_level_below_the_valence_edge_eV": 0.192, "fermi_level_below_the_conduction_edge_eV": 1.743, "optical_mass_in_electron_masses": 0.431, "unscreened_plasma_energy_eV": 1.35}, "undoped_in_a_uniform_background": {"gap_change_eV": 0.009, "fermi_level_below_the_valence_edge_eV": 0.249, "optical_mass_in_electron_masses": 0.332, "unscreened_plasma_energy_eV": 1.54}, "undoped_with_rigid_bands": {"fermi_level_below_the_valence_edge_eV": 0.249, "optical_mass_in_electron_masses": 0.331, "unscreened_plasma_energy_eV": 1.54, "states_at_the_fermi_level_per_eV_cm3": 3.6e+21}}, "band_at_the_fermi_surface": {"slope_over_the_undoped_band's": 0.77, "at_each_pair_of_k_points": [0.81, 0.76, 0.76, 0.76], "with_only_the_seven_nearest_put_down_to_the_array": 0.79, "with_the_array's_own_slowing": 0.65, "weight_kept_percent": 59, "on_the_dopant_percent": 2.7, "mostly_in_its_shell": "p", "on_the_replaced_atom_when_undoped_percent": 0.7}, "notes": ["The mass with the dopant is rough, and may change much with the cell, since the band keeps only 59% of its weight at the sampled k-points."]}, "agreement": "The methods agree on the number of free carriers. At the undoped lattice the gap narrows in HSE06, r²SCAN, TASK and LAK. Against the rigid bands', the optical mass rises in HSE06, r²SCAN, TASK and LAK."}, "run_times": ["PBEsol relaxation of a doped cell in VASP, 6 runs (64 atoms): 163 to 440 s each on 8 vCPUs (AMD EPYC, Intel Xeon).", "r²SCAN relaxation of a doped cell in VASP, 2 runs (64 to 128 atoms): 168 to 455 s each on 16 vCPUs (AMD EPYC).", "r²SCAN relaxation of a doped cell in VASP (64 atoms): 902 s on 32 vCPUs (AMD EPYC).", "r²SCAN bands of the doped cell in VASP (128 atoms): 2,849 s on 32 vCPUs (Intel Xeon).", "r²SCAN stress of the doped cell in VASP (128 atoms): 1,741 s on 32 vCPUs (AMD EPYC).", "r²SCAN stress of the undoped cell in VASP (128 atoms): 1,725 s on 32 vCPUs (AMD EPYC).", "r²SCAN bands of the undoped cell in VASP (128 atoms): 1,465 s on 32 vCPUs (AMD EPYC).", "r²SCAN bands of the undoped cell with carriers in a uniform background in VASP (128 atoms): 1,785 s on 32 vCPUs (Intel Xeon).", "TASK bands of the doped cell in VASP (128 atoms): 1,202 s on 32 vCPUs (AMD EPYC).", "TASK bands of the undoped cell in VASP (128 atoms): 1,480 s on 32 vCPUs (Intel Xeon).", "TASK bands of the undoped cell with carriers in a uniform background in VASP (128 atoms): 1,208 s on 32 vCPUs (AMD EPYC).", "LAK bands of the doped cell in VASP (128 atoms): 1,274 s on 32 vCPUs (AMD EPYC).", "LAK bands of the undoped cell in VASP (128 atoms): 1,984 s on 32 vCPUs (AMD EPYC).", "LAK bands of the undoped cell with carriers in a uniform background in VASP (128 atoms): 1,472 s on 32 vCPUs (AMD EPYC).", "HSE06 bands of the doped cell in VASP (128 atoms): 7,076 s on 32 vCPUs (Intel Xeon).", "HSE06 bands of the undoped cell in VASP (128 atoms): 10,443 s on 32 vCPUs (Intel Xeon).", "HSE06 bands of the undoped cell with carriers in a uniform background in VASP (128 atoms): 9,303 s on 32 vCPUs (AMD EPYC)."]}